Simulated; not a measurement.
{"material": "3 layers of MoSe₂, stacked as AbA BcB CbC", "series": ["3 layers of MoSe₂: the stacking changes"], "method": "Plane-wave PAW DFT in VASP, with static nuclei and a dipole correction, for a free-standing stack. It's relaxed in r²SCAN+rVV10 at 380 eV and 12×12 k-points, and again in each of rev-vdW-DF2, optB86b-vdW and LDA, on that method's own lattice. The lattice is the lone layer's. HSE06-D3(BJ) gives single points on the r²SCAN+rVV10 structures, at 350 eV and 9×9 k-points. Levels are generalised Kohn–Sham ones, on the mesh and the lines of symmetry, or for HSE06 on its mesh and at the main method's edges and valleys. Spin–orbit coupling is left out unless it's named, and starts with spin were tried in r²SCAN+rVV10. Each layer's type of structure is assumed, and it may never have been made in that form. The stacking is chosen, and keeps its threefold symmetry. It needn't be the lowest. The FFT grids are set by hand, so that compared runs share them, and VASP warns wherever one is under its accurate size.", "definitions": "A stacking's letters are its planes' sites from the bottom, with capitals for the anions and a space between layers. Two layers are parallel if the sites run the same way from the first plane of each to its second. The binding energy is against the layers alone on the same lattice, per area of one interface, and a spacing is between the facing planes of atoms. The potential's step is the electrostatic potential in the vacuum above less that below, and so is positive where the dipole points up. An electron's vacuum level is that much higher below than above. The polarisation is the dipole per area, which is ε₀ times the step. The moved electrons are those that cross the middle of a gap as the layers are put together.", "known_errors": ["Against measurements, r²SCAN+rVV10's mean absolute error, as a share of their mean, is 16% for the steps of BN's and four dichalcogenides' parallel stacks of 2 to 6 layers (chiefly Wang et al., arXiv:2108.07659, and Cao et al., arXiv:2407.20303; 14 values, mostly too low; 18% in changes between like cases, with 13 of 16 the right way; mark met); 0.3% for hexagonal layers' lattice constants, against their bulk crystals' (11 values, mostly too high; 2.2% in changes between like cases, with 53 of 53 the right way; mark met); 1.6% for the distances between layers' middles, against their bulk crystals' (13 values, mostly too high; 3.4% in changes between like cases, with 67 of 67 the right way; mark met). The marks are our own, and were set beforehand.", "r²SCAN+rVV10's steps are 10% off measured ones in bilayers and 20% in thicker stacks, for BN and dichalcogenides. It puts MoS₂'s above those of WS₂, MoSe₂ and WSe₂, where the one study of all four puts it lowest.", "The LDA has no long-range dispersion. Its binding energies in an early sample of bilayers differ from r²SCAN+rVV10's by 34% (144 cases, mostly below, and 50% at worst).", "Band edges and gaps weren't checked against measurements. These methods' gaps, HSE06's included, are usually under a free layer's quasiparticle gap."], "layers": [{"layer": "MoSe₂", "structure": "trigonal prismatic (H)", "r²SCAN+rVV10": {"own_lattice_constant_A": 3.302, "strain_percent": 0.0, "size_of_its_own_step_V": 0.0}}], "each_layer_against_the_one_below": ["parallel", "antiparallel"], "lattice_constant_A": {"r²SCAN+rVV10": 3.302, "rev-vdW-DF2": 3.294, "optB86b-vdW": 3.291, "LDA": 3.244}, "binding_energy_meV_per_A2": {"r²SCAN+rVV10": 21.77, "LDA": 13.32}, "spacings_from_the_bottom_A": {"r²SCAN+rVV10": [3.25, 3.25], "rev-vdW-DF2": [3.158, 3.165], "optB86b-vdW": [3.169, 3.175], "LDA": [3.044, 3.047]}, "potential's_step_mV": {"r²SCAN+rVV10": -49.3, "rev-vdW-DF2": -54.6, "optB86b-vdW": -52.4, "LDA": -69.0, "HSE06-D3(BJ)": -47.5}, "methods_agree_on_its_sign": "yes", "polarisation_pC_per_m": {"r²SCAN+rVV10": -0.437, "rev-vdW-DF2": -0.483, "optB86b-vdW": -0.464, "LDA": -0.611, "HSE06-D3(BJ)": -0.421}, "rise_of_the_mean_potential_at_the_atoms_from_each_layer_to_the_next_mV": {"r²SCAN+rVV10": [-40.3, -8.5], "rev-vdW-DF2": [-42.4, -11.5], "rev-vdW-DF2 with spin–orbit coupling": [-42.7, -11.3], "optB86b-vdW": [-41.2, -10.5], "LDA": [-51.7, -16.1], "HSE06": [-38.4, -8.5]}, "electrons_moved_up_across_each_gap_1e12_per_cm2": {"r²SCAN+rVV10": [1.42, 0.08]}, "gap_eV": {"r²SCAN+rVV10": 1.195, "rev-vdW-DF2": 1.008, "rev-vdW-DF2 with spin–orbit coupling": 0.99, "optB86b-vdW": 1.032, "LDA": 0.923, "HSE06": 1.616}, "valence_and_conduction_edges_against_the_vacuum_above_eV": {"r²SCAN+rVV10": [-5.291, -4.096], "rev-vdW-DF2": [-5.285, -4.277], "rev-vdW-DF2 with spin–orbit coupling": [-5.269, -4.279], "optB86b-vdW": [-5.249, -4.217], "LDA": [-5.241, -4.318], "HSE06": [-5.494, -3.878]}, "their_places": {"r²SCAN+rVV10": ["Γ, with 18%, 60% and 22% on the layers from the bottom", "0.56 of the way from Γ to K, with 29%, 46% and 25% on the layers from the bottom"], "rev-vdW-DF2 with spin–orbit coupling": ["Γ, with 18%, 60% and 21% on the layers from the bottom", "0.56 of the way from Γ to K, with 32%, 46% and 22% on the layers from the bottom"], "HSE06": ["Γ, with 18%, 60% and 22% on the layers from the bottom", "0.56 of the way from Γ to K, with 28%, 47% and 25% on the layers from the bottom"]}, "r²SCAN+rVV10_structure": {"cell_A": [[2.8598, -1.6511, 0.0], [2.8598, 1.6511, 0.0], [0.0, 0.0, 31.0]], "fractional_positions": {"Se": "0.0000 0.0000 0.2344; 0.0000 0.0000 0.3416; 0.3333 0.3333 0.4464; 0.3333 0.3333 0.5536; 0.6667 0.6667 0.6584; 0.6667 0.6667 0.7656", "Mo": "0.3333 0.3333 0.2880; 0.6667 0.6667 0.5000; 0.3333 0.3333 0.7121"}}, "run_times": ["r²SCAN+rVV10 relaxation in VASP, 3 runs (3 atoms): 43 to 107 s each on 8 vCPUs (AMD EPYC).", "r²SCAN+rVV10 relaxation in VASP (9 atoms): 338 s on 16 vCPUs (AMD EPYC).", "r²SCAN+rVV10 single point and bands in VASP (9 atoms): 275 s on 16 vCPUs (AMD EPYC).", "rev-vdW-DF2 relaxation in VASP, 3 runs (3 to 9 atoms): 34 to 220 s each on 8 vCPUs (AMD EPYC).", "rev-vdW-DF2 single point and bands in VASP (9 atoms): 113 s on 16 vCPUs (AMD EPYC).", "rev-vdW-DF2 single point and bands with spin–orbit coupling in VASP (9 atoms): 335 s on 32 vCPUs (AMD EPYC).", "optB86b-vdW relaxation in VASP, 3 runs (3 to 9 atoms): 41 to 192 s each on 8 vCPUs (AMD EPYC, Intel Xeon).", "optB86b-vdW single point and bands in VASP (9 atoms): 94 s on 16 vCPUs (Intel Xeon).", "LDA relaxation in VASP, 3 runs (3 to 9 atoms): 23 to 133 s each on 8 vCPUs (AMD EPYC, Intel Xeon).", "LDA single point and bands in VASP (9 atoms): 56 s on 16 vCPUs (Intel Xeon).", "r²SCAN+rVV10 single points with spin in VASP (9 atoms): 422 s on 16 vCPUs (Intel Xeon).", "r²SCAN+rVV10 single points of the layers, together and alone, in VASP (9 atoms): 247 s on 16 vCPUs (AMD EPYC).", "HSE06-D3(BJ) single point in VASP (9 atoms): 1,760 s on 32 vCPUs (AMD EPYC)."]}